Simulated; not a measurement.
{"formula": "HgInAlTe4", "space_group": "I-4", "property": "band gap", "method": {"name": "HSE06, without phonons or spin–orbit coupling, but for the values that name the coupling", "program": "dft", "known_error": "In our tests on 150 semiconductors to which it gave 1 to 4 eV, HSE06 missed the measured gap by 0.3 eV on average, and was up to about 1 eV too narrow in ionic ones."}, "notes": ["The change that spin–orbit coupling makes to the gap is from HSE06 made self-consistent with it.", "In our tests on 16 gaps under 4 eV, HSE06 with the coupling was 0.2 eV narrower than measured on average, and it can be 1 eV narrower in an ionic crystal."], "values": {"band_gap_eV": 1.79, "gap_type": "direct", "valence_top_at": "Γ", "conduction_bottom_at": "Γ", "least_direct_gap_eV": 1.79, "band_gap_with_spin_orbit_eV": 1.49, "least_direct_gap_with_spin_orbit_eV": 1.49}, "structure": {"cell": {"a": 6.186, "c": 12.236}, "sites": [["Hg", "2a", 0, 0, 0], ["In", "2c", 0, 0.5, 0.25], ["Al", "2b", 0, 0, 0.5], ["Te", "8g", 0.2089, 0.2609, 0.6329]], "relaxed_in": "r²SCAN+rVV10", "starting_structure": "a calculated one, made by putting other elements into a structure from the Materials Project or the Crystallography Open Database and relaxing it with the learned potential PET-OMat"}, "ground_state": {"method": "r²SCAN+rVV10", "program": "dft", "energy_above_hull_meV_per_atom": 0, "band_gap_eV": 1.42, "band_gap_with_spin_orbit_eV": 1.16, "magnetic_order": "none"}, "run_times": {"this_property": ["HSE06 single point with band energies (7 atoms, 75 k-points, bands at 5 k-points): 26 s on 16 vCPUs (AMD EPYC).", "HSE06 single point (7 atoms, 16 k-points): 7 s on 16 vCPUs (AMD EPYC).", "HSE06+SOC single point (7 atoms, 16 k-points): 31 s on 16 vCPUs (AMD EPYC).", "Together these used 17 vCPU-minutes."]}}